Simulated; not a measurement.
{"formula": "Ag2Ge3Br8", "space_group": "C2/m", "property": "relaxed structure and formation energy", "method": {"name": "r²SCAN+rVV10", "program": "dft"}, "notes": ["The hull is built from a list of measured and predicted phases of these elements, in the same method. Most of those were relaxed by a learned potential and then loosely by DFT, which in a few left the potential's cell as it was.", "In our tests the cohesive energies of 22 transition metals missed by 0.4 eV per atom on average, and a compound carries its elements' errors in proportion.", "A label such as Ge1 counts that element's sites, in the structure's order.", "The formation energy is relative to fcc Ag, diamond Ge and solid Br₂.", "Our list of phases has no other structure of this formula, so none was compared.", "r²SCAN+rVV10 puts Cu's and Ag's filled d levels too high, so such a compound's gap is typically 1 to 2 eV too narrow, and can close."], "caution": "Some of these results are doubtful; see the notes after them.", "structure": {"cell": {"a": 13.901, "b": 7.996, "c": 6.914, "beta": 110.13}, "sites": [["Ag", "4i", 0.2448, 0, 0.4925], ["Ge", "2a", 0, 0, 0], ["Ge", "4h", 0, 0.2616, 0.5], ["Br", "4i", 0.1297, 0, 0.7689], ["Br", "4i", 0.3801, 0, 0.2593], ["Br", "8j", 0.1215, 0.2534, 0.2475]], "relaxed_in": "r²SCAN+rVV10", "before_relaxation": {"source": "a calculated one from the Alexandria database", "space_group": "C2/m", "cell": {"a": 14.427, "b": 8.31, "c": 7.067, "beta": 93.21}, "sites": [["Ag", "4i", 0.2135, 0, 0.3342], ["Ge", "2a", 0, 0, 0], ["Ge", "4h", 0, 0.2543, 0.5], ["Br", "4i", 0.116, 0, 0.6846], ["Br", "4i", 0.3952, 0, 0.3245], ["Br", "8j", 0.1099, 0.2462, 0.1827]]}}, "values": {"formation_energy_eV_per_atom": -0.504, "energy_above_hull_meV_per_atom": 20, "cohesive_energy_eV_per_atom": 2.84, "band_gap_eV": 2.15, "gap_is_direct": false, "least_direct_gap_eV": 2.39, "density_g_per_cm3": 4.94, "volume_Å3_per_atom": 27.75, "magnetic_order": "none", "dimensions_of_bonding": 3, "is_polar": false, "nearest_neighbours_Å": {"Ge–Br": 2.7, "Ag–Br": 2.81}, "neighbours": {"Ag": "6 Br (2 at 2.81, 1 at 2.87 and 3 at 2.88 Å) [AgBr₆ octahedron]", "Ge1": "6 Br (2 at 2.79 and 4 at 2.81 Å) [GeBr₆ octahedron]", "Ge2": "6 Br (2 at 2.70, 2 at 2.82 and 2 at 2.96 Å) [GeBr₆ octahedron]", "Br1": "3 Ge (1 at 2.79 and 2 at 2.96 Å) and 1 Ag at 2.88 Å", "Br2": "2 Ge at 2.70 Å and 1 Ag at 2.87 Å", "Br3": "2 Ge at 2.81 and 2.82 Å and 2 Ag at 2.81 and 2.88 Å"}, "shortest_distances_of_other_pairs_Å": {"Ge–Ge": 3.81, "Ag–Ge": 3.9}, "lowest_mixture_of_other_formulas": [{"formula": "GeBr2", "space_group": "P2_1/c", "share_of_atoms": 0.692, "formation_energy_eV_per_atom": -0.563, "structure_is_from": "the Materials Project"}, {"formula": "AgBr", "space_group": "Fm-3m", "share_of_atoms": 0.308, "formation_energy_eV_per_atom": -0.436, "structure_is_from": "the Materials Project"}], "energy_above_that_mixture_meV_per_atom": 20}, "notes_on_the_results": {"notes": ["DFT reaches this structure both by itself and after a learned potential has taken the relaxation's first steps. No distortion of lower symmetry was looked for, except any that an order of spins or orbitals brings, so the crystal may be unstable against one.", "The crystal's relaxation moved far from the starting structure.", "Through its 6 Br, Ag shares edges with 2 Ag and 5 Ge, and corners with 3 Ge. Through its 6 Br, Ge1 shares edges with 2 Ag and 4 Ge, and corners with 6 Ag. Through its 6 Br, Ge2 shares edges with 4 Ag and 4 Ge.", "No moments survive from a start with parallel spins.", "The band gap is indirect, from a point near k = (1, 0.3, 0) to a point near k = (0, 0, 0.22). The least direct gap lies at the zone-boundary point k = (1, 0, 0). Here k is in the reciprocal axes of the conventional cell."], "on_the_method": {"known_error": "On compounds with a large volume per atom in our tests, it missed measured formation enthalpies by 0.06 eV per atom and volumes by 1.7% on average. Its competing phases and elements may have used any of our builds. Put on one zero, their energies agreed within 0.13 meV per atom in nine of ten, but about one magnetic run in fifty ended in another state."}}, "run_times": {"relaxation_and_ground_state": ["The learned potential PET-MAD, first guess at the structure, which DFT may not use (13 atoms): 14 s on 4 vCPUs (AMD EPYC).", "r²SCAN+rVV10 single point, 2 runs (13 atoms, spin-polarised): 20 s (24 k-points) and 23 s (30 k-points) on 4 vCPUs (Intel Xeon).", "r²SCAN+rVV10 single point (13 atoms, 120 k-points): 24 s on 16 vCPUs (Intel Xeon).", "r²SCAN+rVV10 relaxation, 3 runs (13 atoms): from 5 s (24 k-points, 2 steps) to 10 s (18 k-points, 10 steps) on 16 vCPUs (Intel Xeon), summing to 22 s.", "r²SCAN+rVV10 single point with band energies, 2 runs (13 atoms, 30 k-points): 6 s (bands at 35 k-points) and 12 s (bands at 82 k-points) on 16 vCPUs (Intel Xeon).", "Together these used 21 vCPU-minutes."]}}